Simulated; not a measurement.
{"material": "LaGe on O-terminated diamond(110)", "family": "contacts to diamond", "design": {"semiconductor": "diamond", "face": "(110)", "contact": "LaGe", "termination": "O"}, "name": "LaGe on O-terminated diamond(110)", "semiconductor": "diamond", "semiconductor_face": "(110)", "contact": "LaGe", "contact_structure": "relaxed from COD 7222537", "contact_space_group": "Cmcm", "spin": "none, so any magnetic order is left out", "terminating_element": "O", "segregated_element": null, "method": "Periodic cells of alternating semiconductor and contact, each with two interfaces and its own orientation of the contact, which takes the strain. The learned potential PET-MAD chose each cell's endings and arrangement. Our DFT code then relaxed all but the semiconductor's middle in r²SCAN (PAW, 480 eV). A barrier joins r²SCAN's Fermi level to the bulk's HSE06 band edges through the electrostatic potential in that middle, with spin–orbit coupling in the valence edge. It and the interface energy are means of the cell's two interfaces. The interface energy is against the bulk semiconductor and the strained contact, whose strain energy is the learned potential's, at the chemical potentials given, which are in the middle of any range that is left free, and against the pure element for any added atoms. That with no reservoir has each cell at the potentials that favour it least, of those that the two crystals allow. A relaxation has settled once its forces are under 0.12 eV/Å and the next step promises under 0.03 eV, or once they are under 0.35 eV/Å and two steps have gained under 0.03 eV.", "check_against_measurements": {"summary": "This method failed its comparison with measurements on such contacts. Against published hole barriers of 38 contacts on bare or terminated diamond, it was 0.62 eV off (root mean square), and 0.31 eV too high on average. The difference between two contacts or terminations was 0.66 eV off, which ties with the 0.67 eV of predicting none. Compounds and interface energies are unchecked. That comparison came before terminated faces were made to keep their order, and a rerun of most of those cases was no better. The calculated gap is 5.30 eV, against a measured 5.47 (as quoted by Baumann and Nemanich, Journal of Applied Physics 83, 2072, 1998). So these values are this method's, and aren't known to be a real contact's.", "properties": {}}, "notes": ["with one cell, the barrier is that of the arrangement found, and another search could give a different one", "the interface energy includes the added atoms' binding, against their own gas or crystal, so it can be negative", "every interface is clean and at 0 K; the search lets the outer 3 to 4 Å of each crystal mix, which for a reactive metal can take up most or all of the contact, as that may be only 11 Å thick", "the search is short and can miss the lowest arrangement, and the barriers have no image lowering or band bending", "the k-mesh is shifted to leave out the zone's centre, so states at a band's very edge aren't sampled; a negative barrier means that the Fermi level lies in the band, and its size is rough", "VASP supplied the band edges' small steps from the k-mesh to the true extrema, and the spin–orbit shift", "each face has one terminating atom for each of its outer atoms, and the search favoured arrangements that keep that layer on it under the contact"], "caution": "Some of these results are doubtful; see the notes after them.", "electron_barrier_eV": 3.17, "hole_barrier_eV": 2.12, "hse06_band_gap_eV": 5.3, "interface_energy_J_per_m2": -5.48, "interface_energy_with_no_reservoir_J_per_m2": -4.92, "values_are": "means over the cells", "cells_without_a_result": 0, "barrier_standard_error_eV": 0.52, "barrier_standard_error_is": "from the 0.52 eV by which such a contact's cells usually scatter", "chemical_potentials_against_the_elements_eV": {"C": 0.0, "La": -0.95, "Ge": -0.95}, "cells": [{"contact_face": "(110)", "contact_strains_percent": [5.1, 3.4], "area_angstrom2": 53.8, "formula": "C192Ge12La16O24", "electron_barrier_eV": 3.17, "hole_barrier_eV": 2.12, "interface_energy_J_per_m2": -5.48, "k_mesh": [4, 4, 1], "largest_force_eV_per_angstrom": 0.514, "relaxation_settled": false, "thickest_mixed_layer_angstrom": 0.0, "contact_atoms": 28, "contact_atoms_over_3.6_angstrom_from_the_semiconductors": 20, "structure_from_the_learned_potential": {"lattice_angstrom": [[0.0, 7.121, 0.0], [-7.553, 0.0, 0.0], [-1.811, 1.374, 38.242]], "species": ["Ge", "Ge", "O", "La", "La", "La", "La", "O", "O", "O", "O", "O", "O", "O", "O", "O", "O", "O", "C", "C", "C", "C", "C", "C", "C", "C", "C", "C", "C", "C", "C", "C", "C", "C", "C", "C", "C", "C", "C", "C", "C", "C", "C", "C", "C", "C", "C", "C", "C", "C", "C", "C", "C", "C", "C", "C", "C", "C", "C", "C", "C", "C", "C", "C", "C", "C", "C", "C", "C", "C", "C", "C", "C", "C", "C", "C", "C", "C", "C", "C", "C", "C", "C", "C", "C", "C", "C", "C", "C", "C", "C", "C", "C", "C", "C", "C", "C", "C", "C", "C", "C", "C", "C", "C", "C", "C", "C", "C", "C", "C", "C", "C", "C", "C", "C", "C", "C", "C", "C", "C", "C", "C", "C", "C", "C", "C", "C", "C", "C", "C", "C", "C", "C", "C", "C", "C", "C", "C", "C", "C", "C", "C", "C", "C", "C", "C", "C", "C", "C", "C", "C", "C", "C", "C", "C", "C", "C", "C", "C", "C", "C", "C", "C", "C", "C", "C", "C", "C", "C", "C", "C", "C", "C", "C", "C", "C", "C", "C", "C", "C", "C", "C", "C", "C", "C", "C", "C", "C", "C", "C", "C", "C", "C", "C", "C", "C", "C", "C", "C", "C", "C", "C", "C", "C", "C", "C", "C", "C", "C", "C", "O", "O", "O", "O", "O", "O", "O", "O", "O", "O", "O", "O", "La", "La", "La", "La", "Ge", "Ge", "Ge", "Ge", "La", "La", "La", "La", "Ge", "Ge", "Ge", "Ge", "La", "La", "La", "La", "Ge", "Ge"], "cartesian_positions_angstrom": [[-2.464, 5.576, -14.958], [-2.329, 2.978, -14.898], [-7.816, 7.033, -12.962], [-6.099, 0.986, -12.337], [-2.209, 0.914, -12.534], [-0.466, 4.614, -12.423], [-4.317, 4.247, -12.421], [-2.62, 5.745, -13.089], [-7.617, 2.634, -11.046], [-2.556, 2.778, -11.001], [-5.178, 2.829, -10.9], [-6.278, 5.109, -10.9], [-4.896, 7.025, -10.585], [-3.854, 0.827, -10.606], [-1.258, 4.984, -10.607], [-1.751, 0.413, -10.192], [-3.636, 4.969, -10.634], [-7.015, 0.375, -10.189], [-0.129, 2.415, -9.642], [-5.16, 2.444, -9.6], [-2.598, 2.522, -9.606], [-2.314, 6.442, -9.288], [-6.21, 5.445, -9.538], [-1.142, 5.534, -9.403], [-3.868, 1.687, -9.417], [-1.416, 1.594, -9.353], [-6.493, 1.552, -9.348], [-7.373, 6.386, -9.297], [-4.937, 6.279, -9.357], [-3.638, 5.519, -9.447], [-7.576, 3.542, -8.337], [-6.287, 4.413, -8.335], [-2.514, 3.576, -8.321], [-1.228, 4.466, -8.259], [-2.491, 7.154, -8.041], [-5.055, 3.541, -8.32], [-3.78, 0.887, -8.13], [-1.266, 0.899, -8.035], [-7.532, 0.005, -8.019], [-5.024, 0.009, -8.121], [-3.739, 4.464, -8.269], [-6.308, 0.873, -8.052], [-2.52, 6.209, -6.877], [-3.776, 1.811, -6.926], [-7.542, 2.696, -6.959], [-6.298, 5.309, -6.961], [-1.258, 5.311, -6.919], [-2.512, 2.694, -6.968], [-7.556, 6.197, -6.866], [-1.244, 1.824, -6.887], [-5.03, 2.692, -6.964], [-5.036, 6.198, -6.919], [-6.285, 1.811, -6.894], [-3.776, 5.311, -6.932], [-2.52, 7.115, -5.633], [-3.778, 0.895, -5.66], [-5.028, 3.561, -5.682], [-5.035, -0.008, -5.662], [-2.514, 3.563, -5.684], [-6.283, 4.442, -5.69], [-1.26, 4.449, -5.664], [-7.543, 7.119, -5.632], [-7.548, 3.576, -5.684], [-3.772, 4.442, -5.671], [-1.254, 0.896, -5.645], [-6.286, 0.901, -5.642], [-5.028, 2.667, -4.41], [-3.768, 1.782, -4.405], [-5.036, 6.229, -4.403], [-7.546, 6.23, -4.393], [-3.778, 5.339, -4.407], [-2.516, 6.224, -4.389], [-6.291, 5.335, -4.413], [-2.513, 2.671, -4.413], [-7.549, 2.672, -4.415], [-1.252, 5.34, -4.398], [-1.255, 1.779, -4.4], [-6.29, 1.785, -4.395], [0.0, 0.0, -3.147], [-1.259, 4.451, -3.147], [0.0, 3.561, -3.147], [-1.259, 0.89, -3.147], [-5.036, 0.0, -3.147], [-6.294, 4.451, -3.147], [-5.036, 3.561, -3.147], [-6.294, 0.89, -3.147], [-2.518, 0.0, -3.147], [-3.777, 4.451, -3.147], [-2.518, 3.561, -3.147], [-3.777, 0.89, -3.147], [-6.294, 1.78, -1.888], [0.0, 6.231, -1.888], [-6.294, 5.341, -1.888], [0.0, 2.67, -1.888], [-3.777, 1.78, -1.888], [-5.036, 6.231, -1.888], [-3.777, 5.341, -1.888], [-5.036, 2.67, -1.888], [-1.259, 1.78, -1.888], [-2.518, 6.231, -1.888], [-1.259, 5.341, -1.888], [-2.518, 2.67, -1.888], [-5.036, 3.561, -0.629], [-6.294, 0.89, -0.629], [-5.036, 0.0, -0.629], [-6.294, 4.451, -0.629], [-2.518, 3.561, -0.629], [-3.777, 0.89, -0.629], [-2.518, 0.0, -0.629], [-3.777, 4.451, -0.629], [0.0, 3.561, -0.629], [-1.259, 0.89, -0.629], [0.0, 0.0, -0.629], [-1.259, 4.451, -0.629], [-3.777, 5.341, 0.629], [-5.036, 2.67, 0.629], [-3.777, 1.78, 0.629], [-5.036, 6.231, 0.629], [-1.259, 5.341, 0.629], [-2.518, 2.67, 0.629], [-1.259, 1.78, 0.629], [-2.518, 6.231, 0.629], [-6.294, 5.341, 0.629], [-7.553, 2.67, 0.629], [-6.294, 1.78, 0.629], [-7.553, 6.231, 0.629], [-2.518, 0.0, 1.888], [-3.777, 4.451, 1.888], [-2.518, 3.561, 1.888], [-3.777, 0.89, 1.888], [0.0, 0.0, 1.888], [-1.259, 4.451, 1.888], [0.0, 3.561, 1.888], [-1.259, 0.89, 1.888], [-5.036, 0.0, 1.888], [-6.294, 4.451, 1.888], [-5.036, 3.561, 1.888], [-6.294, 0.89, 1.888], [-1.259, 1.78, 3.147], [-2.518, 6.231, 3.147], [-1.259, 5.341, 3.147], [-2.518, 2.67, 3.147], [-6.294, 1.78, 3.147], [-7.553, 6.231, 3.147], [-6.294, 5.341, 3.147], [-7.553, 2.67, 3.147], [-3.777, 1.78, 3.147], [-5.036, 6.231, 3.147], [-3.777, 5.341, 3.147], [-5.036, 2.67, 3.147], [-6.289, 0.891, 4.405], [-5.031, 0.005, 4.405], [-2.515, 0.003, 4.41], [-1.256, 0.891, 4.393], [-2.518, 3.565, 4.399], [-3.774, 0.893, 4.404], [-3.776, 4.456, 4.398], [-6.29, 4.452, 4.401], [-5.031, 3.561, 4.409], [0.003, 0.004, 4.41], [-1.256, 4.453, 4.412], [-7.551, 3.563, 4.395], [-6.292, 1.78, 5.657], [-3.777, 5.346, 5.647], [-3.773, 1.779, 5.66], [-5.033, 6.232, 5.667], [-2.51, 2.674, 5.649], [-1.254, 1.774, 5.634], [-5.031, 2.671, 5.68], [-2.515, 6.224, 5.675], [-6.285, 5.344, 5.658], [0.01, 6.228, 5.684], [-1.252, 5.348, 5.69], [0.0, 2.677, 5.638], [-3.768, 4.478, 6.89], [-6.283, 0.88, 6.916], [-2.515, 3.577, 6.899], [-1.257, 0.874, 6.879], [-3.776, 0.88, 6.919], [-5.027, 3.584, 6.947], [-5.034, -0.008, 6.946], [-0.001, 7.114, 6.959], [-1.255, 4.462, 6.958], [-6.291, 4.466, 6.906], [-2.504, -0.005, 6.947], [-7.543, 3.58, 6.882], [-6.272, 1.784, 8.131], [-3.774, 5.368, 8.133], [-2.511, 2.65, 8.11], [-3.773, 1.792, 8.135], [-1.232, 1.787, 8.045], [-5.032, 2.671, 8.22], [-6.318, 5.308, 8.186], [-1.267, 5.366, 8.313], [-5.034, 6.209, 8.256], [-0.002, 2.658, 8.057], [-2.486, 6.264, 8.274], [0.005, 6.225, 8.31], [-3.778, 4.453, 9.317], [-6.228, 0.961, 9.417], [-2.593, 3.521, 9.321], [-3.718, 0.963, 9.386], [-1.099, 1.092, 9.334], [-1.32, 4.324, 9.545], [-6.375, 4.343, 9.423], [-7.499, 0.153, 9.586], [-5.056, 3.669, 9.57], [-4.985, 0.065, 9.581], [-2.412, 0.26, 9.622], [-0.156, 3.388, 9.32], [-6.138, 1.853, 10.407], [-3.504, 5.286, 10.282], [-0.67, 2.249, 10.166], [-6.555, 5.206, 10.387], [-3.833, 1.867, 10.451], [-2.777, 2.781, 10.555], [-1.281, 4.579, 10.966], [-7.597, 7.096, 11.04], [-4.982, -0.226, 10.992], [-5.005, 3.684, 11.208], [-2.39, 7.132, 10.985], [0.386, 2.661, 13.426], [-5.307, 1.684, 12.342], [-3.381, 5.405, 12.28], [0.446, 5.159, 12.345], [-1.432, 1.676, 12.361], [-3.744, 3.239, 14.641], [-3.647, 0.645, 14.713], [-1.581, 4.289, 15.38], [-1.31, 6.847, 15.034], [-6.616, 2.222, 15.668], [-4.053, 5.605, 16.9], [-2.784, 2.049, 17.392], [-0.304, 5.657, 17.795], [-5.757, 0.796, 18.45], [-5.73, 3.383, 18.48], [-2.426, 4.319, 19.588], [-2.496, 6.915, 19.595], [-0.272, 2.068, 20.338], [-5.396, 5.604, 20.709], [-4.142, 2.119, 21.148], [-1.56, 5.603, 22.188], [0.839, 0.674, 22.891], [0.97, 3.423, 23.04]]}, "structure_relaxed_in_r2scan": {"lattice_angstrom": [[0.0, 7.121, 0.0], [-7.553, 0.0, 0.0], [-2.257, 2.283, 38.41]], "species": ["Ge", "Ge", "O", "La", "La", "La", "La", "O", "O", "O", "O", "O", "O", "O", "O", "O", "O", "O", "C", "C", "C", "C", "C", "C", "C", "C", "C", "C", "C", "C", "C", "C", "C", "C", "C", "C", "C", "C", "C", "C", "C", "C", "C", "C", "C", "C", "C", "C", "C", "C", "C", "C", "C", "C", "C", "C", "C", "C", "C", "C", "C", "C", "C", "C", "C", "C", "C", "C", "C", "C", "C", "C", "C", "C", "C", "C", "C", "C", "C", "C", "C", "C", "C", "C", "C", "C", "C", "C", "C", "C", "C", "C", "C", "C", "C", "C", "C", "C", "C", "C", "C", "C", "C", "C", "C", "C", "C", "C", "C", "C", "C", "C", "C", "C", "C", "C", "C", "C", "C", "C", "C", "C", "C", "C", "C", "C", "C", "C", "C", "C", "C", "C", "C", "C", "C", "C", "C", "C", "C", "C", "C", "C", "C", "C", "C", "C", "C", "C", "C", "C", "C", "C", "C", "C", "C", "C", "C", "C", "C", "C", "C", "C", "C", "C", "C", "C", "C", "C", "C", "C", "C", "C", "C", "C", "C", "C", "C", "C", "C", "C", "C", "C", "C", "C", "C", "C", "C", "C", "C", "C", "C", "C", "C", "C", "C", "C", "C", "C", "C", "C", "C", "C", "C", "C", "C", "C", "C", "C", "C", "C", "O", "O", "O", "O", "O", "O", "O", "O", "O", "O", "O", "O", "La", "La", "La", "La", "Ge", "Ge", "Ge", "Ge", "La", "La", "La", "La", "Ge", "Ge", "Ge", "Ge", "La", "La", "La", "La", "Ge", "Ge"], "cartesian_positions_angstrom": [[-2.086, 5.013, -15.089], [-1.979, 2.521, -14.904], [-7.779, 6.937, -12.952], [-6.156, 0.992, -12.416], [-2.283, 0.421, -12.52], [-0.161, 4.486, -12.408], [-3.944, 3.914, -12.495], [-2.314, 5.349, -13.275], [-7.612, 2.652, -10.969], [-2.551, 2.808, -10.949], [-5.163, 2.823, -10.892], [-6.274, 5.058, -10.812], [-4.991, 7.144, -10.535], [-3.828, 0.798, -10.555], [-1.271, 5.086, -10.714], [-1.757, 0.435, -10.183], [-3.669, 5.168, -10.806], [-7.053, 0.377, -10.194], [-0.129, 2.412, -9.608], [-5.16, 2.43, -9.605], [-2.59, 2.528, -9.592], [-2.329, 6.441, -9.3], [-6.219, 5.457, -9.508], [-1.153, 5.537, -9.463], [-3.856, 1.678, -9.404], [-1.421, 1.593, -9.341], [-6.494, 1.553, -9.342], [-7.395, 6.39, -9.305], [-4.96, 6.318, -9.365], [-3.656, 5.566, -9.541], [-7.561, 3.542, -8.333], [-6.278, 4.426, -8.317], [-2.522, 3.589, -8.339], [-1.221, 4.456, -8.292], [-2.502, 7.151, -8.042], [-5.058, 3.532, -8.327], [-3.788, 0.883, -8.117], [-1.274, 0.894, -8.034], [-7.544, 0.002, -8.027], [-5.033, 0.014, -8.107], [-3.754, 4.467, -8.323], [-6.319, 0.87, -8.055], [-2.517, 6.205, -6.887], [-3.777, 1.809, -6.926], [-7.557, 2.691, -6.957], [-6.3, 5.31, -6.953], [-1.258, 5.311, -6.943], [-2.519, 2.702, -6.967], [-7.559, 6.197, -6.876], [-1.26, 1.817, -6.886], [-5.032, 2.693, -6.959], [-5.038, 6.201, -6.918], [-6.293, 1.812, -6.902], [-3.775, 5.319, -6.96], [-2.524, 7.118, -5.643], [-3.781, 0.898, -5.66], [-5.035, 3.57, -5.686], [-5.038, -0.007, -5.659], [-2.52, 3.57, -5.689], [-6.292, 4.448, -5.682], [-1.26, 4.448, -5.679], [-7.552, 7.114, -5.636], [-7.552, 3.57, -5.687], [-3.778, 4.449, -5.688], [-1.26, 0.899, -5.639], [-6.294, 0.9, -5.65], [-5.036, 2.673, -4.415], [-3.779, 1.784, -4.406], [-5.034, 6.23, -4.403], [-7.555, 6.229, -4.394], [-3.777, 5.34, -4.413], [-2.519, 6.231, -4.397], [-6.294, 5.342, -4.41], [-2.52, 2.672, -4.415], [-7.554, 2.672, -4.414], [-1.262, 5.339, -4.408], [-1.26, 1.783, -4.397], [-6.293, 1.783, -4.4], [0.0, 0.0, -3.147], [-1.259, 4.451, -3.147], [0.0, 3.561, -3.147], [-1.259, 0.89, -3.147], [-5.036, 0.0, -3.147], [-6.294, 4.451, -3.147], [-5.036, 3.561, -3.147], [-6.294, 0.89, -3.147], [-2.518, 0.0, -3.147], [-3.777, 4.451, -3.147], [-2.518, 3.561, -3.147], [-3.777, 0.89, -3.147], [-6.294, 1.78, -1.888], [0.0, 6.231, -1.888], [-6.294, 5.341, -1.888], [0.0, 2.67, -1.888], [-3.777, 1.78, -1.888], [-5.036, 6.231, -1.888], [-3.777, 5.341, -1.888], [-5.036, 2.67, -1.888], [-1.259, 1.78, -1.888], [-2.518, 6.231, -1.888], [-1.259, 5.341, -1.888], [-2.518, 2.67, -1.888], [-5.036, 3.561, -0.629], [-6.294, 0.89, -0.629], [-5.036, 0.0, -0.629], [-6.294, 4.451, -0.629], [-2.518, 3.561, -0.629], [-3.777, 0.89, -0.629], [-2.518, 0.0, -0.629], [-3.777, 4.451, -0.629], [0.0, 3.561, -0.629], [-1.259, 0.89, -0.629], [0.0, 0.0, -0.629], [-1.259, 4.451, -0.629], [-3.777, 5.341, 0.629], [-5.036, 2.67, 0.629], [-3.777, 1.78, 0.629], [-5.036, 6.231, 0.629], [-1.259, 5.341, 0.629], [-2.518, 2.67, 0.629], [-1.259, 1.78, 0.629], [-2.518, 6.231, 0.629], [-6.294, 5.341, 0.629], [-7.553, 2.67, 0.629], [-6.294, 1.78, 0.629], [-7.553, 6.231, 0.629], [-2.518, 0.0, 1.888], [-3.777, 4.451, 1.888], [-2.518, 3.561, 1.888], [-3.777, 0.89, 1.888], [0.0, 0.0, 1.888], [-1.259, 4.451, 1.888], [0.0, 3.561, 1.888], [-1.259, 0.89, 1.888], [-5.036, 0.0, 1.888], [-6.294, 4.451, 1.888], [-5.036, 3.561, 1.888], [-6.294, 0.89, 1.888], [-1.259, 1.78, 3.147], [-2.518, 6.231, 3.147], [-1.259, 5.341, 3.147], [-2.518, 2.67, 3.147], [-6.294, 1.78, 3.147], [-7.553, 6.231, 3.147], [-6.294, 5.341, 3.147], [-7.553, 2.67, 3.147], [-3.777, 1.78, 3.147], [-5.036, 6.231, 3.147], [-3.777, 5.341, 3.147], [-5.036, 2.67, 3.147], [-6.291, 0.888, 4.397], [-5.031, -0.001, 4.412], [-2.518, -0.002, 4.413], [-1.262, 0.886, 4.396], [-2.517, 3.565, 4.404], [-3.772, 0.888, 4.402], [-3.776, 4.452, 4.412], [-6.294, 4.455, 4.411], [-5.036, 3.567, 4.392], [0.0, 0.001, 4.414], [-1.258, 4.454, 4.412], [-7.551, 3.565, 4.394], [-6.294, 1.779, 5.636], [-3.772, 5.352, 5.68], [-3.778, 1.779, 5.655], [-5.033, 6.229, 5.685], [-2.516, 2.679, 5.658], [-1.256, 1.772, 5.642], [-5.034, 2.686, 5.641], [-2.515, 6.231, 5.689], [-6.292, 5.35, 5.68], [0.002, 6.23, 5.69], [-1.257, 5.35, 5.683], [-0.002, 2.682, 5.633], [-3.772, 4.48, 6.956], [-6.294, 0.86, 6.878], [-2.514, 3.592, 6.921], [-1.261, 0.861, 6.894], [-3.774, 0.866, 6.916], [-5.031, 3.593, 6.892], [-5.033, -0.029, 6.958], [0.005, 7.105, 6.96], [-1.256, 4.486, 6.951], [-6.294, 4.477, 6.945], [-2.517, -0.019, 6.969], [-7.551, 3.6, 6.873], [-6.281, 1.784, 8.023], [-3.796, 5.33, 8.325], [-2.523, 2.657, 8.108], [-3.767, 1.791, 8.109], [-1.235, 1.803, 8.047], [-5.052, 2.648, 8.044], [-6.317, 5.335, 8.311], [-1.251, 5.36, 8.316], [-5.027, 6.213, 8.316], [-0.01, 2.666, 8.017], [-2.481, 6.244, 8.334], [0.028, 6.252, 8.336], [-3.891, 4.236, 9.572], [-6.139, 1.079, 9.319], [-2.598, 3.467, 9.376], [-3.697, 0.992, 9.386], [-1.064, 1.116, 9.331], [-1.336, 4.325, 9.508], [-6.415, 4.233, 9.517], [-7.432, 0.252, 9.582], [-5.228, 3.352, 9.311], [-4.968, 0.139, 9.517], [-2.39, 0.242, 9.602], [-0.157, 3.4, 9.295], [-5.803, 2.199, 10.186], [-3.862, 4.643, 10.848], [-0.492, 2.297, 10.187], [-6.338, 4.581, 10.832], [-3.741, 1.845, 10.545], [-2.568, 2.628, 10.543], [-1.278, 4.71, 10.808], [-7.497, 7.116, 10.937], [-5.049, -0.24, 10.812], [-5.565, 5.028, 13.408], [-2.389, 6.983, 10.898], [0.562, 2.563, 13.441], [-5.032, 3.02, 12.314], [-3.805, 6.198, 12.498], [-0.057, 5.428, 12.517], [-1.214, 1.757, 12.399], [-2.939, 3.705, 14.526], [-3.572, 1.294, 14.774], [-1.144, 4.749, 15.779], [-1.276, 7.252, 15.221], [-6.458, 2.556, 15.69], [-3.958, 6.033, 16.827], [-2.679, 2.473, 17.437], [-0.237, 6.205, 18.125], [-5.636, 1.264, 18.57], [-5.431, 3.866, 18.579], [-2.587, 4.726, 19.678], [-2.691, 7.37, 19.652], [-0.293, 2.596, 20.37], [-5.493, 6.036, 20.825], [-4.138, 2.523, 21.35], [-1.599, 6.009, 22.319], [0.49, 1.272, 23.105], [0.788, 3.875, 23.117]]}}], "notes_on_the_results": {"notes": ["in cell 1 some or most of the terminating atoms have left the carbon, so the face is no longer as it's named", "the relaxation of cell 1 stopped before it had settled, so those values aren't a fully relaxed interface's", "the search could add or remove atoms at the chemical potentials given, as if from a reservoir, and the interface energy includes what that gained; had the two crystals been their only source, with pure elements left over, the same cells would give −4.92 J/m², or less if those elements reacted in turn"]}, "run_times": ["structure search with the learned potential PET-MAD (244 atoms): 1,847 s on 16 vCPUs (AMD EPYC).", "r²SCAN relaxation in our DFT code (244 atoms): 763 s on 16 vCPUs (AMD EPYC).", "r²SCAN single point in our DFT code (244 atoms): 547 s on 16 vCPUs (AMD EPYC)."]}